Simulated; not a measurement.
{"property": "formation energy and charge levels of a defect in a 2D semiconductor or insulator", "host": "monolayer h-BN (honeycomb)", "formula": "BN", "defect": "an adatom of Cl", "symbol": "Cl_ad", "series": ["Adatoms on monolayer h-BN, with what is put in changing", "Monolayers with Cl as an adatom, with the host changing"], "method": "Plane-wave PAW DFT in our DFT code, on a free-standing monolayer that repeats only in its plane, with no symmetry and no vibrations. r²SCAN+rVV10 made 76 rough relaxations in a cell of 50 sites at one k-point, from different sites, remade bonds, random moves and net spins, and from the lowest neutral shapes among 120 relaxations in the learned potential PET-MAD and in another. r²SCAN+rVV10 relaxed the lowest few at each charge in the main cell of 162 sites at Γ, and HSE06, which has no dispersion here, relaxed the lowest few of those, and each charge's shape at the next. r²SCAN+rVV10 also tried HSE06's lowest. rev-vdW-DF2 relaxed only r²SCAN+rVV10's lowest, or failing that HSE06's. Each of these three functionals has its own lattice, which is held. Forces were brought under 0.025 eV/Å. The charges from −2 to +2 were tried. The screened hybrid is a single point on HSE06's structure. It is r²SCAN with a share of exact exchange that follows the sheet's calculated screening, from 18% at short range to 100% at long range. Spin–orbit coupling is only in the values that name it, which are single points with any moment along the normal. Each listed charge's lowest state in the main cell was tested by our DFT code's search for lower electronic states. A charged cell is corrected to a lone defect by our own form of the dielectric-slab correction (after Komsa and others, Phys. Rev. X 4, 031044), with r²SCAN+rVV10's static polarisabilities and the far atoms' potentials.", "lab_check_and_known_error": "This kind missed its lab check for levels, sites and ionisation energies, and passed it for the type of doping. The levels were measured by tunnelling in Mo and W dichalcogenides on substrates, while these sheets are free, and are themselves uncertain by 0.1 to 0.35 eV. With spin–orbit shifts added, HSE06's one-electron levels missed 21 measured depths by 0.30 eV on average (14% of the gap, against a mark of 10%), mostly by being shallower, and ordered 87% of clearly different pairs rightly. Its charge transition levels missed 12 by 0.29 eV (15%), the screened hybrid's by 0.27 (14%), and both ordered only 55% rightly. HSE06 had the measured type of doping in 24 of 26 cases, and the site, shape or spin in 10 of 14, some of them measured on thicker crystals, and two hosts' ionisation energies missed by 3% on average. Before doubtful measurements were set aside those were 25 of 29, 10 of 15 and, for three hosts, 6%. No formation energy was checked against a measurement. In r²SCAN+rVV10, and mostly in Mo and W dichalcogenides, a cell about twice as large moved formation energies and levels by 0.02 eV on average (under 1% of the mean energy or gap), though a shallow carrier's can move by 0.2. In that functional VASP repeated 49 formation energies to 0.02 eV on average (0.7% of their mean size), and 99 levels to under 0.01 eV (0.3% of the gap). In 59 cases from across this kind, a search with three times the starts found an HSE06 state that was over 0.1 eV lower (4% of a typical gap) at 10 of 195 charges, by up to 0.85 eV, though at none in a Mo or W dichalcogenide.", "definitions": "A defect counts as named while its guests stay near their sites and no other atom leaves its own by most of a bond. Other defects of the same atoms, such as swaps, weren't searched in full. Charge transition levels are thermodynamic, between the lowest shapes and spins found at each charge, and include the weakly screened energy of charging a sheet in vacuum. Of the band gaps, only the screened hybrid's and G₀W₀'s have that energy too, so a level just beyond another method's edge (a negative depth) can be inside a free sheet's gap. The screened hybrid's depths can be a few tenths of an eV too large, as its gap is mostly wider than G₀W₀'s and lacks spin–orbit coupling. A substrate or a dielectric would narrow the gap, and make donors and acceptors shallower. A carrier spreads over the cell if its mean weight on the outer half of the atoms is over 60% of that on all. A charge that is only such a carrier isn't counted, and a method that doesn't hold a charge has no value for its levels. A defect that is positive at mid-gap acts as a donor, and one that is negative as an acceptor, while a neutral one may still be a deep trap. There two charges are given where a level lies within 0.1 eV, and a neutral defect's spread carrier counts as given up. The screening length is 2π times the in-plane polarisability. One-electron levels are Kohn–Sham eigenvalues above that method's valence band, aligned by the far atoms with no charge correction. They're among the ten bands on either side of the last filled one, less those that spread over the cell. Without spin or spin–orbit coupling each holds two electrons. HSE06's solid reservoirs have r²SCAN+rVV10's cells, which are scaled to its own minimum unless they hold layers, chains or molecules. In a limit that is rich in one of the host's elements, the monolayer sets the other's, and no further compound is considered. A method in which the monolayer is unstable against its elements has no such limits. Heights count from the bent sheet, and nearest atoms are in Å from the defect's middle, with z along the normal. Moments are Hirshfeld's. A small v is a vacancy.", "notes": ["The bottom of this sheet's conduction band is a weakly bound state near the vacuum level, so depths from it are less sure.", "At the charge +2, r²SCAN+rVV10 didn't hold a further hole at the defect.", "At the charge -2, r²SCAN+rVV10 didn't hold a further electron at the defect."], "host_values": {"lattice_constants_Å": {"HSE06": [2.495], "r²SCAN+rVV10": [2.499], "rev-vdW-DF2": [2.509]}, "bonds_in_HSE06_Å": {"B–N": [1.44]}, "band_gap_eV": {"HSE06": 5.67, "screened hybrid": 7.72, "r²SCAN+rVV10": 5.21, "rev-vdW-DF2": 4.36, "r²SCAN+rVV10 with spin–orbit coupling": 5.21, "G₀W₀ from r²SCAN, on HSE06's structure": 7.34}, "valence_band_from_the_vacuum_eV": {"HSE06": -6.57, "screened hybrid": -7.85, "r²SCAN+rVV10": -6.04, "rev-vdW-DF2": -5.97, "r²SCAN+rVV10 with spin–orbit coupling": -6.04}, "static_screening_length_in_r²SCAN+rVV10_Å": 8.6, "formation_energy_eV_per_formula_unit": {"HSE06": -2.67, "r²SCAN+rVV10": -2.69, "rev-vdW-DF2": -2.55}}, "formation_energy_when_neutral_eV": {"from Cl₂ gas": {"HSE06": 0.97, "r²SCAN+rVV10": 0.66, "rev-vdW-DF2": 0.68}}, "energy_released_as_the_free_neutral_atom_joins_the_sheet_eV": {"HSE06": 0.33, "r²SCAN+rVV10": 0.65, "rev-vdW-DF2": 0.73}, "charge_with_the_Fermi_level_at_mid_gap": {"HSE06": "-1", "screened hybrid": "-1", "r²SCAN+rVV10": "-1", "rev-vdW-DF2": "-1"}, "charges_stable_within_the_gap": {"HSE06": [0, -1], "screened hybrid": [1, 0, -1]}, "charge_transition_levels": [{"transition": "(+1/0)", "caution": "Some of these results are doubtful; see the notes after them.", "from_the_vacuum_eV": {"HSE06": -6.83, "screened hybrid": -6.99, "r²SCAN+rVV10": -6.93, "rev-vdW-DF2": -6.93, "r²SCAN+rVV10 with spin–orbit coupling": -6.93}, "above_the_valence_band_eV": {"HSE06": -0.26, "screened hybrid": 0.85, "r²SCAN+rVV10": -0.89, "rev-vdW-DF2": -0.96, "r²SCAN+rVV10 with spin–orbit coupling": -0.89}, "below_the_conduction_band_eV": {"HSE06": 5.93, "screened hybrid": 6.87, "r²SCAN+rVV10": 6.09, "rev-vdW-DF2": 5.32, "r²SCAN+rVV10 with spin–orbit coupling": 6.09}, "notes_on_the_results": {"caution": ["At the charge +1 the carrier is lower when spread over the cell in r²SCAN+rVV10, where a higher state that holds it is counted."]}}, {"transition": "(0/-1)", "from_the_vacuum_eV": {"HSE06": -4.36, "screened hybrid": -4.41, "r²SCAN+rVV10": -4.3, "rev-vdW-DF2": -4.45, "r²SCAN+rVV10 with spin–orbit coupling": -4.3}, "above_the_valence_band_eV": {"HSE06": 2.21, "screened hybrid": 3.43, "r²SCAN+rVV10": 1.74, "rev-vdW-DF2": 1.52, "r²SCAN+rVV10 with spin–orbit coupling": 1.74}, "below_the_conduction_band_eV": {"HSE06": 3.46, "screened hybrid": 4.29, "r²SCAN+rVV10": 3.47, "rev-vdW-DF2": 2.84, "r²SCAN+rVV10 with spin–orbit coupling": 3.47}}], "agreement_of_the_methods": "HSE06, r²SCAN+rVV10 and rev-vdW-DF2 agree on the sign of the formation energy from the elements, and span 0.31 eV, or 32% of the largest. HSE06, screened hybrid, r²SCAN+rVV10 and rev-vdW-DF2 agree on its charge at mid-gap. From the vacuum, the 4 functionals' (+1/0) levels span 0.16 eV, or 3% of HSE06's gap. From the vacuum, the 4 functionals' (0/-1) levels span 0.15 eV, or 3% of HSE06's gap.", "states": [{"charge": 1, "method": "HSE06", "net_spin_μB": 0, "structure": "One Cl lies 2.10 Å from the sheet's middle plane, in line with a site of N along the normal, with 1 N at 1.78 Å. The sheet bends by 0.4 Å across the cell.", "Bader_charges_e": ["Cl +0.10"], "one_electron_levels_in_the_gap_eV": {"HSE06": ["2.29: empty, 49% on Cl, 33% on N, 19% on B", "5.12: empty, 65% on B, 26% on N, 9% on Cl", "5.39 (×2): empty, 71% on B, 25% on N", "5.58: empty, 45% on B, 44% on N, 11% on Cl"], "r²SCAN+rVV10 with spin–orbit coupling": ["1.06 (×2): empty", "4.37 (×2): empty", "4.64 (×4): empty", "5.09 (×4): empty", "5.12 (×2): empty", "5.18 (×2): empty"]}, "charge_correction_eV": 0.91, "nearest_atoms": ["Cl 0.00 0.00 2.45", "N 0.00 0.00 0.67", "B 0.00 -1.52 0.35", "B -1.32 0.76 0.35", "B 1.32 0.76 0.35"]}, {"charge": 0, "method": "HSE06", "net_spin_μB": 1, "structure": "One Cl lies 2.59 Å from the sheet's middle plane, in line with a site of N along the normal, with 1 N at 2.54 Å. No covalent bond's length joins the Cl to the sheet.", "largest_moments_μB": ["Cl 0.68", "N 0.24"], "Bader_charges_e": ["Cl -0.27"], "one_electron_levels_in_the_gap_eV": {"HSE06": ["1.70: down, empty, 67% on Cl, 25% on N, 8% on B"], "r²SCAN+rVV10 with spin–orbit coupling": ["0.85: empty"]}, "nearest_atoms": ["Cl 0.00 0.00 2.63", "N 0.00 0.00 0.09", "B -1.26 0.73 0.05", "B 0.00 -1.46 0.05", "B 1.27 0.73 0.05"]}, {"charge": -1, "method": "HSE06", "net_spin_μB": 0, "structure": "One Cl lies 2.43 Å from the sheet's middle plane, in line with a site of B along the normal, with 1 B at 2.07 Å. The sheet bends by 0.4 Å across the cell.", "Bader_charges_e": ["Cl -0.76"], "one_electron_levels_in_the_gap_eV": {"HSE06": ["0.30 (×2): filled, 72% on N, 16% on Cl, 12% on B", "1.03 (×3): filled, 57% on Cl, 34% on N, 9% on B"], "r²SCAN+rVV10 with spin–orbit coupling": ["0.33 (×4): filled", "1.03 (×2): filled", "1.10 (×2): filled", "1.14 (×2): filled"]}, "charge_correction_eV": 0.99, "nearest_atoms": ["Cl 0.00 0.00 2.76", "B 0.00 0.00 0.68", "N 0.00 1.45 0.31", "N 1.26 -0.73 0.31", "N -1.26 -0.73 0.31"]}], "run_times": ["r²SCAN+rVV10 single point in our DFT code (50 atoms): 9 s on 4 vCPUs (AMD EPYC).", "r²SCAN+rVV10 rough relaxations of the search, up to eight in turn, in our DFT code, 16 runs (51 atoms): 54 to 3,387 s each on 4 vCPUs (AMD EPYC, Intel Xeon).", "relaxations with a learned potential, and not DFT (51 atoms): 18 s on one shared H100.", "relaxations with the learned potential PET-MAD, and not DFT (51 atoms): 101 s on 16 vCPUs (AMD EPYC).", "r²SCAN+rVV10 single point in our DFT code, 5 runs (162 to 163 atoms): 28 to 72 s each on 16 vCPUs (AMD EPYC).", "r²SCAN+rVV10 relaxation in our DFT code, 8 runs (163 atoms): 68 to 1,119 s each on 16 vCPUs (AMD EPYC, Intel Xeon).", "HSE06 single point in our DFT code (162 atoms): 16 s on one H200.", "HSE06 relaxation in our DFT code, 7 runs (163 atoms): 13 to 28 s each on one H200.", "HSE06 relaxation in our DFT code (163 atoms): 15 s on one H100.", "HSE06 search for a lower electronic state in our DFT code (163 atoms): 29 s on one H100.", "r²SCAN+rVV10 search for a lower electronic state in our DFT code, 3 runs (163 atoms): 68 to 168 s each on 16 vCPUs (AMD EPYC).", "screened hybrid single point in our DFT code (162 atoms): 33 s on one H200.", "screened hybrid single point with a search for a lower electronic state in our DFT code, 3 runs (163 atoms): 36 to 92 s each on one H200.", "rev-vdW-DF2 single point in our DFT code (162 atoms): 27 s on 16 vCPUs (AMD EPYC).", "rev-vdW-DF2 relaxation with a search for a lower electronic state in our DFT code, 3 runs (163 atoms): 74 to 134 s each on 16 vCPUs (AMD EPYC).", "r²SCAN+rVV10 spin–orbit single point in our DFT code (162 atoms): 14 s on one H200.", "r²SCAN+rVV10 spin–orbit single point with a search for a lower electronic state in our DFT code, 3 runs (163 atoms): 10 to 27 s each on one H200.", "HSE06 search for a lower electronic state in our DFT code, 2 runs (163 atoms): 27 to 36 s each on one H200."]}